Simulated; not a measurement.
{"formula": "Sr3Te2S", "space_group": "I4/mmm", "property": "point defect", "of": {"defect": "S on Te's site"}, "method": {"name": "HSE06 supercell at one k-point, with the atoms held where r²SCAN+rVV10 left them after a search in PBEsol, and corrected for its size", "program": "VASP 6.6.1, with our DFT code for the band gap and the permittivities, and pydefect 0.10.1 for the correction"}, "notes": ["Charges from +2 to −2 were calculated, in a supercell of 54 atoms whose images lie 13.7 Å apart. There, at one mean-value k-point, away from Γ, VASP relaxed 17 defect structures with PBEsol, and then, with r²SCAN+rVV10, the best at each charge that the defect held. A relaxation stops, often at its first step in the second functional, once it is predicted to gain under 4 meV more in the first or 8 meV in the second, and that gain is counted. One that runs out of steps may have up to 50 meV left. The size correction (after Kumagai and Oba) uses a static permittivity of 10.3 to 15.3 by axis.", "An electron that might trap itself beside it wasn't sought. Only the nearest neighbours are listed, so longer bonds may be left out.", "The remaining notes are on the crystal's structure and ground state.", "The gap in r²SCAN+rVV10 is typically 20 to 30% too narrow, by our tests.", "With spin–orbit coupling a gap in r²SCAN+rVV10 is usually too narrow, so it needn't be nearer the real one than the gap without."], "caution": "Some of these results are doubtful; see the notes after them.", "structure": {"cell": {"a": 4.589, "c": 19.305}, "sites": [["Sr", "2a", 0, 0, 0], ["Sr", "4e", 0, 0, 0.3433], ["Te", "4e", 0, 0, 0.168], ["S", "2b", 0, 0, 0.5]], "relaxed_in": "r²SCAN+rVV10", "starting_structure": "a calculated one from the Alexandria database"}, "values": {"host_band_gap_eV": 2.5, "stable_charges": [0], "transition_levels": []}, "ground_state": {"method": "r²SCAN+rVV10", "program": "our DFT code", "energy_above_hull_meV_per_atom": 64, "magnetic_order": "none"}, "notes_on_the_results": {"notes": ["VASP then ran HSE06 on one of the defect's structures and on the perfect cell, with the atoms held. Those are the states that were stable in r²SCAN or might become so, and the hybrid hasn't tested any other charge. The valence-band top is the perfect cell's highest level, moved by r²SCAN's step from its k-point to the true top, and the gap of 2.5 eV is HSE06's by our DFT code. These values leave out spin–orbit coupling, which narrows the ground state's gap by 0.26 eV.", "The defect is neutral at every Fermi level, with no level found in the gap. No positive state was found to be stable in the gap. No negative state was found to be stable in the gap.", "Counting from the valence-band top, the study from r²SCAN+rVV10's energies, in the same gap, has no level in the gap.", "At a charge of 0, it has 6 Sr at 3.00 to 3.45 Å, where Te had 6 Sr at 3.24 to 3.38 Å.", "HSE06 often makes so wide a gap too narrow, by a few tenths of an eV or, in the widest, by over 2 eV, so levels may lie further from one edge or both than is given, and one just inside the true gap may be missed."], "on_the_method": {"known_error": "This sort of defect wasn't checked systematically, but donors' levels deeper than 0.1 eV were 0.3 eV from measured ones on average, and anion vacancies' 0.5 eV."}}, "run_times": {"this_property": ["Our DFT code, r²SCAN single point, 2 runs (6 atoms): 5 s (75 k-points) and 7 s (243 k-points) on 4 vCPUs (AMD EPYC).", "Our DFT code, r²SCAN single point with band energies, 4 runs (6 atoms): from 5 s (75 k-points, bands at 6 k-points) to 10 s (75 k-points, bands at 50 k-points) on 4 vCPUs, summing to 30 s.", "Our DFT code, HSE06 single point with band energies (6 atoms, 75 k-points, bands at 3 k-points): 66 s on 16 vCPUs (Intel Xeon).", "Our DFT code, r²SCAN DFPT Γ-point phonons, permittivity and Born charges with their ground state (6 atoms, 72 k-points, further k-points of its own for the field's response): 26 s on 16 vCPUs (Intel Xeon).", "pydefect, finite-size charge corrections, 20 runs: 2 to 4 s each on 4 vCPUs (AMD EPYC), summing to 51 s.", "Its runs, timed or not, include those on the perfect crystal, and the semilocal search for the defect's structures."]}}